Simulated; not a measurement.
{"material": "amorphous Hf₀.₈B₀.₂O₁.₉ on Si", "family": "amorphous insulators on silicon, germanium and other cubic channels", "design": {"channel": "Si", "host": "Hf", "guest": "B", "share": 0.2, "nitrogen": 0}, "what": "one cell of amorphous Hf₀.₈B₀.₂O₁.₉", "formula": "Hf32B8O76", "method": "Quenched from the melt with the learned potential PET-MAD, which also gave the vibrations, and relaxed with its cell in r²SCAN (our DFT code). The gap with vibrations is from one snapshot, so its difference from the gap at rest is noisy. A gap is at Γ. It passes over one filled level for every 20 anions, and up to as many empty ones that are spread over fewer than ten atoms. The optical permittivity is from r²SCAN in VASP.", "check_against_measurements": {"summary": "This method failed its check, against internal photoemission from one group on 12 channels and photoemission from seven groups on silicon. Between channels, a change in the insulator's conduction edge over the channel's valence edge was 0.68 eV off (root mean square), where 0.5 was allowed and predicting no change gives 0.70. A change of insulator was 0.69 eV off for electrons, against 0.64, and 0.87 for holes, against 0.92. Without silica, both were about twice as far off as predicting no change. Against internal photoemission, the conduction edges of insulators other than silica lay 0.5 eV too low on silicon, on average, and 0.5 eV too high on germanium. Barriers for holes were 0.7 eV too high on average, and Al₂O₃'s and HfO₂'s on silicon 0.9 to 2.3 eV too high. Nine of the alloy channels weren't compared, SiGe among them. The channel's gap, which the barrier for electrons subtracts, is unchecked, as are the density, the permittivity and the bonds.", "properties": {}}, "caveats": ["By our own rule, a cell is partly crystallised if its cations' strongest Bragg peak is over half a perfect crystal's. Glassy ones have 0.15 to 0.4 of it, and some lie between.", "The hybrid's gaps of these glasses can miss those of real films by about 2 eV either way. Silica's is 9.9 eV against a measured 8.9 (Afanas'ev and Stesmans, 2000)."], "quench_ps": 14.1, "partly_crystallised": false, "density_g_cm3": 7.917, "optical_permittivity_zz": 3.861, "gap_ev": {"r2scan": 4.599, "hse06": 5.727, "dielectric_dependent_pbe0": 6.584, "dielectric_dependent_pbe0_with_vibrations": 6.06}, "cations": {"B": {"anions_around": 3.25, "median_bond_angstrom": 1.392}, "Hf": {"anions_around": 6.562, "median_bond_angstrom": 2.116}}, "largest_force_left_ev_angstrom": 0.682, "structure_from_learned_potential": {"lattice_angstrom": [[11.444, 0.0, 0.0], [0.0, 11.444, 0.0], [0.0, 0.0, 11.444]], "sites_fractional": [["B", 0.6393, 0.1819, 0.3049], ["O", 0.3791, 0.0669, 0.6708], ["O", 0.0048, 0.5144, 0.6581], ["O", 0.4924, 0.5345, 0.6459], ["O", 0.2943, 0.537, 0.4406], ["O", 0.079, 0.2952, 0.3148], ["Hf", 0.7181, 0.7342, 0.1141], ["B", 0.5729, 0.6013, 0.5889], ["O", 0.2062, 0.7229, 0.3681], ["Hf", 0.6846, 0.745, 0.4201], ["O", 0.3236, 0.553, 0.8019], ["O", 0.4052, 0.3017, 0.7724], ["Hf", 0.0735, 0.5652, 0.069], ["Hf", 0.7168, 0.5988, 0.8273], ["O", 0.632, 0.1075, 0.2096], ["O", 0.6747, 0.2922, 0.3074], ["O", 0.9218, 0.2723, 0.8464], ["Hf", 0.2392, 0.0365, 0.4202], ["O", 0.8517, 0.1388, 0.4226], ["O", 0.6602, 0.6589, 0.6491], ["Hf", 0.3935, 0.6748, 0.355], ["B", 0.676, 0.2075, 0.9102], ["O", 0.6123, 0.1274, 0.4111], ["O", 0.9838, 0.7496, 0.6049], ["B", 0.6585, 0.3334, 0.73], ["Hf", 0.9747, 0.672, 0.7611], ["O", 0.8342, 0.4232, 0.4157], ["O", 0.0126, 0.0899, 0.6476], ["O", 0.9477, 0.0284, 0.8805], ["O", 0.8636, 0.2511, 0.606], ["O", 0.4447, 0.5472, 0.2577], ["O", 0.3821, 0.7069, 0.9633], ["O", 0.5492, 0.6256, 0.8734], ["O", 0.2095, 0.189, 0.5088], ["Hf", 0.2841, 0.2248, 0.6784], ["Hf", 0.4559, 0.4495, 0.8578], ["O", 0.7605, 0.6286, 0.9948], ["O", 0.3622, 0.7296, 0.54], ["O", 0.9278, 0.9771, 0.2189], ["Hf", 0.1547, 0.7793, 0.2109], ["Hf", 0.7443, 0.2866, 0.4734], ["O", 0.3221, 0.3373, 0.3085], ["Hf", 0.236, 0.2454, 0.9433], ["O", 0.8111, 0.7494, 0.7787], ["O", 0.0565, 0.0619, 0.3892], ["O", 0.2792, 0.1358, 0.2761], ["Hf", 0.1116, 0.9643, 0.8905], ["B", 0.4919, 0.6444, 0.9832], ["O", 0.406, 0.9781, 0.4362], ["O", 0.1837, 0.6644, 0.6704], ["B", 0.909, 0.7723, 0.5073], ["Hf", 0.2001, 0.3885, 0.4273], ["Hf", 0.0059, 0.1895, 0.5105], ["Hf", 0.8691, 0.0269, 0.0424], ["O", 0.6485, 0.3343, 0.6133], ["Hf", 0.0163, 0.4059, 0.8218], ["O", 0.5345, 0.7872, 0.3196], ["O", 0.3345, 0.3798, 0.9791], ["Hf", 0.5166, 0.1192, 0.067], ["Hf", 0.8798, 0.9699, 0.3816], ["Hf", 0.3709, 0.4405, 0.1502], ["O", 0.0519, 0.5317, 0.4478], ["Hf", 0.8994, 0.5566, 0.3277], ["O", 0.2818, 0.3844, 0.5895], ["O", 0.5867, 0.867, 0.5282], ["O", 0.0705, 0.3923, 0.9932], ["O", 0.81, 0.8536, 0.5282], ["O", 0.0873, 0.5846, 0.8802], ["O", 0.3131, 0.8477, 0.7599], ["O", 0.9326, 0.1753, 0.1335], ["O", 0.2159, 0.9183, 0.5495], ["O", 0.1551, 0.201, 0.0917], ["O", 0.2137, 0.0934, 0.8233], ["O", 0.6355, 0.4302, 0.8], ["O", 0.7537, 0.6531, 0.2678], ["O", 0.7406, 0.1207, 0.9607], ["Hf", 0.8729, 0.1364, 0.746], ["O", 0.0633, 0.9713, 0.058], ["O", 0.5286, 0.9018, 0.7409], ["Hf", 0.4121, 0.8494, 0.0753], ["Hf", 0.1484, 0.7645, 0.5256], ["O", 0.9911, 0.8309, 0.4253], ["O", 0.1854, 0.9409, 0.2657], ["O", 0.8518, 0.6698, 0.4606], ["O", 0.5647, 0.619, 0.4699], ["O", 0.512, 0.9677, 0.9702], ["O", 0.8769, 0.5268, 0.8232], ["O", 0.7242, 0.9004, 0.3242], ["O", 0.6964, 0.2327, 0.7913], ["O", 0.4756, 0.5262, 0.0278], ["O", 0.5847, 0.2539, 0.969], ["O", 0.078, 0.8063, 0.83], ["O", 0.2017, 0.4907, 0.1585], ["O", 0.1643, 0.3082, 0.7874], ["Hf", 0.0215, 0.3187, 0.1525], ["Hf", 0.3232, 0.5574, 0.6178], ["O", 0.1623, 0.7149, 0.0416], ["O", 0.7584, 0.0112, 0.71], ["O", 0.2786, 0.9115, 0.9692], ["O", 0.3738, 0.1371, 0.9615], ["Hf", 0.4133, 0.893, 0.6003], ["O", 0.5506, 0.7288, 0.0663], ["Hf", 0.6921, 0.8627, 0.6809], ["Hf", 0.3891, 0.9936, 0.8399], ["Hf", 0.2389, 0.7081, 0.8576], ["B", 0.0271, 0.4725, 0.551], ["O", 0.0589, 0.3561, 0.5453], ["O", 0.7801, 0.8823, 0.0584], ["O", 0.4545, 0.9821, 0.1878], ["O", 0.332, 0.7576, 0.2014], ["B", 0.3401, 0.233, 0.2518], ["O", 0.9388, 0.4705, 0.1699], ["O", 0.0161, 0.668, 0.2136], ["Hf", 0.5546, 0.9706, 0.3339], ["Hf", 0.0859, 0.0722, 0.2033], ["O", 0.4209, 0.2484, 0.1639]]}, "structure_after_r2scan": {"lattice_angstrom": [[11.167, -0.192, -0.023], [-0.192, 11.459, 0.183], [-0.023, 0.183, 11.503]], "sites_fractional": [["B", 0.6745, 0.1898, 0.2651], ["O", 0.354, 0.0548, 0.677], ["O", 0.0496, 0.4684, 0.6575], ["O", 0.4636, 0.5324, 0.6297], ["O", 0.2832, 0.5249, 0.4455], ["O", 0.0779, 0.2353, 0.3163], ["Hf", 0.7832, 0.7392, 0.1131], ["B", 0.5427, 0.6006, 0.5706], ["O", 0.1813, 0.7127, 0.3456], ["Hf", 0.6722, 0.7448, 0.4173], ["O", 0.3252, 0.5502, 0.8143], ["O", 0.3733, 0.2913, 0.798], ["Hf", 0.0087, 0.5927, 0.0511], ["Hf", 0.7093, 0.5977, 0.7812], ["O", 0.6923, 0.1203, 0.1704], ["O", 0.7103, 0.3002, 0.2783], ["O", 0.889, 0.2939, 0.8431], ["Hf", 0.2324, 0.032, 0.4325], ["O", 0.8465, 0.1412, 0.4185], ["O", 0.6359, 0.6581, 0.6281], ["Hf", 0.367, 0.6751, 0.3511], ["B", 0.6494, 0.2227, 0.8881], ["O", 0.6139, 0.1389, 0.3671], ["O", 0.9763, 0.7706, 0.6032], ["B", 0.6391, 0.33, 0.7033], ["Hf", 0.984, 0.6845, 0.7555], ["O", 0.8217, 0.435, 0.4216], ["O", 0.0518, 0.1505, 0.6647], ["O", 0.9418, 0.0559, 0.9081], ["O", 0.8641, 0.2537, 0.5936], ["O", 0.4176, 0.563, 0.242], ["O", 0.4103, 0.6966, 0.99], ["O", 0.571, 0.615, 0.8818], ["O", 0.2148, 0.1911, 0.5045], ["Hf", 0.2452, 0.2045, 0.6876], ["Hf", 0.4573, 0.4355, 0.8721], ["O", 0.8476, 0.64, 0.9915], ["O", 0.3362, 0.7255, 0.5299], ["O", 0.9239, 0.0087, 0.2228], ["Hf", 0.1419, 0.8012, 0.193], ["Hf", 0.738, 0.2835, 0.4589], ["O", 0.4009, 0.3142, 0.3365], ["Hf", 0.2591, 0.2341, 0.9448], ["O", 0.7948, 0.7574, 0.7643], ["O", 0.044, 0.0391, 0.4379], ["O", 0.2968, 0.1351, 0.289], ["Hf", 0.0976, 0.9619, 0.9156], ["B", 0.5228, 0.6298, 0.9969], ["O", 0.4012, 0.9769, 0.4443], ["O", 0.1599, 0.6662, 0.6709], ["B", 0.8941, 0.7726, 0.5078], ["Hf", 0.2384, 0.361, 0.4097], ["Hf", 0.0075, 0.201, 0.4953], ["Hf", 0.8364, 0.0717, 0.0618], ["O", 0.6291, 0.3246, 0.5872], ["Hf", 0.0154, 0.4127, 0.8292], ["O", 0.5209, 0.7887, 0.2991], ["O", 0.3292, 0.3834, 0.0017], ["Hf", 0.5356, 0.1064, 0.0564], ["Hf", 0.8794, 0.9723, 0.3836], ["Hf", 0.396, 0.4192, 0.1637], ["O", 0.0319, 0.5777, 0.4767], ["Hf", 0.895, 0.5715, 0.3498], ["O", 0.2661, 0.3691, 0.6031], ["O", 0.5758, 0.8677, 0.5209], ["O", 0.034, 0.4203, 0.0086], ["O", 0.8023, 0.8611, 0.5244], ["O", 0.0828, 0.5885, 0.8755], ["O", 0.3282, 0.8164, 0.7613], ["O", 0.9469, 0.2006, 0.1212], ["O", 0.2086, 0.9042, 0.5538], ["O", 0.168, 0.205, 0.0916], ["O", 0.2065, 0.0831, 0.8405], ["O", 0.6206, 0.43, 0.7648], ["O", 0.7534, 0.6633, 0.2763], ["O", 0.6976, 0.1263, 0.9481], ["Hf", 0.8877, 0.1555, 0.748], ["O", 0.0906, 0.9527, 0.0856], ["O", 0.5311, 0.9141, 0.7357], ["Hf", 0.4709, 0.8208, 0.1125], ["Hf", 0.1352, 0.7497, 0.5114], ["O", 0.9693, 0.8104, 0.4075], ["O", 0.1721, 0.9484, 0.2893], ["O", 0.8245, 0.6671, 0.4861], ["O", 0.5358, 0.6229, 0.4525], ["O", 0.5157, 0.9426, 0.979], ["O", 0.8731, 0.537, 0.7798], ["O", 0.7153, 0.9045, 0.3261], ["O", 0.6715, 0.2314, 0.7702], ["O", 0.5042, 0.507, 0.0372], ["O", 0.5697, 0.2806, 0.9499], ["O", 0.0632, 0.8105, 0.8465], ["O", 0.2204, 0.4051, 0.2283], ["O", 0.1465, 0.2991, 0.8202], ["Hf", 0.0534, 0.3402, 0.1659], ["Hf", 0.2888, 0.5403, 0.6329], ["O", 0.1616, 0.69, 0.0535], ["O", 0.7803, 0.0226, 0.7001], ["O", 0.2674, 0.8821, 0.953], ["O", 0.3876, 0.1156, 0.9611], ["Hf", 0.3996, 0.8831, 0.6048], ["O", 0.6031, 0.7029, 0.0726], ["Hf", 0.6949, 0.8794, 0.6744], ["Hf", 0.3869, 0.971, 0.8482], ["Hf", 0.2511, 0.7054, 0.8862], ["B", 0.0414, 0.474, 0.5405], ["O", 0.0612, 0.3776, 0.4732], ["O", 0.785, 0.9025, 0.0666], ["O", 0.4819, 0.989, 0.1893], ["O", 0.3215, 0.7838, 0.1969], ["B", 0.3846, 0.2166, 0.268], ["O", 0.9754, 0.4923, 0.2105], ["O", 0.9671, 0.7212, 0.1747], ["Hf", 0.5493, 0.9707, 0.3487], ["Hf", 0.0916, 0.087, 0.2076], ["O", 0.4502, 0.2303, 0.1657]]}, "run_times": ["r²SCAN and HSE06 on the channel's crystal in our DFT code (8 atoms): 26 s on 16 vCPUs (Intel Xeon).", "melt, quench and vibrations of the glass with PET-MAD, 6 runs (116 atoms): 1,076 to 4,463 s each on 4 vCPUs (AMD EPYC, Intel Xeon).", "r²SCAN relaxation of the glass in our DFT code, 6 runs (116 atoms): 196 to 1,174 s each on 16 vCPUs (AMD EPYC, Intel Xeon).", "levels of the glass in our DFT code, once with HSE06 and twice with dielectric-dependent PBE0, 6 runs (116 atoms): 834 to 1,668 s each on 16 vCPUs (Intel Xeon).", "melt and quench of the insulator on the channel with PET-MAD, 10 runs (220 atoms): 601 to 1,314 s each on 16 vCPUs (AMD EPYC, Intel Xeon).", "r²SCAN relaxation of the stack in our DFT code, 10 runs (220 atoms): 128 to 435 s each on 16 vCPUs (AMD EPYC, Intel Xeon)."]}